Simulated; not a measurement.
{"defect": "a dangling bond on Ge, backed by three O", "passivant": "B in place of the Ge", "place": "3.6 Å into the amorphous GeO₂ from interface 2, Ge(001) under GeO₂", "stack": "GeO₂ on Ge(001)", "series": ["one dangling bond's passivants (at H104, a dangling bond on Ge, backed by three O) in a stack of GeO₂ on Ge(001), by the passivant", "B in place of the Ge on the dangling bonds in a stack of GeO₂ on Ge(001)"], "model": "The clean cell has 193 atoms and is 11.4 × 11.4 Å in the plane. It repeats 18 Å of Ge and 11 Å of amorphous GeO₂, with no vacuum. In the plane the Ge has r²SCAN's lattice constant (a = 5.677 Å). The film is one small, fully bonded network of about 3.6 g/cm³, which stands in for the glass. The channel's atoms with one, two and three bonds to O number 4, 4 and 0 at interface 1, and 1, 4 and 3 at interface 2. The cell is one of 48 networks that were annealed by switching bonds under a model of springs, with six H atoms on chosen sorts of site. The learned potential PET-MAD relaxed the lowest, and r²SCAN chose among eight for a low energy, a clean gap, a small field in the channel and a usual density. The cell was aged until 47 anneals and pushes with PET-MAD proposed nothing that r²SCAN put 0.01 eV lower. r²SCAN then relaxed its atoms and its period. A real interface has many local structures, and this is only one.", "method": "Plane-wave PAW DFT in our DFT code, with waves that fade out about a cutoff of 510 eV and end at 561, the one k-point (¼, ¼, ¼) and 0.01 eV of Gaussian smearing. The meta-GGA r²SCAN and the screened hybrid HSE06 each relaxed all the atoms, at a fixed lattice. The learned potential PET-MAD, which knows no charge, relaxed 11 starts of the bare defect and 14 with the passivant, and proposed their forms. Rough neutral single points, and then the relaxed states' orbitals, suggested which charges could be stable with the Fermi level between about -1.6 and 1.9 eV on HSE06's scale below. No charge past ±4 was tried, nor past ±2 in a cell that differs from the clean one only by an O atom or an added H. r²SCAN relaxed the likeliest forms, and any that were built by rule, with the charge +1, 0 or −1 when bare and 0 with the passivant. HSE06 relaxed the lowest of them, and further starts. Each charge's lowest state was then solved again with a free spin and a search for lower electronic states. A charge counts only if it stays at the defect, and its periodic images are removed by this study's own solution of Komsa and Pasquarello's model for layered dielectrics. The single points are only of the charges that HSE06 holds. So small a cell can't show a shallow level. A layer's band edges are calculated apart, in the same functional on a k-mesh, and lined up by the potential at its inner atoms. They are the bulk material's, and lack a thin layer's confinement, though a monolayer's are those of the lone sheet. A crystal's have r²SCAN's shift from spin–orbit coupling, which nothing else has, and a glass's lie in the tails of its bands. No energy has vibrations or temperature.", "known_errors": "Against 10 measured activation energies of H₂'s reaction with dangling bonds and of the H's loss, with zero-point terms, HSE06 was 0.35 eV off on average (16% of their size). That missed our marks, but beat predicting no change between like cases. The others' mean misses were: HISS 0.36 eV (17%), r²SCAN 0.39 eV (18%). At the Si and Ge of a channel, its barriers counted from H₂ in the gas were on average 0.33 eV too low (21%), and its energies to free an H atom 0.48 eV too high (18%). Some of the measured barriers count from H₂ dissolved in the oxide, which could move that first error by 0.1 eV (6%) either way. Those are all in Si, SiGe, SiC or SiO₂, and no other material's, passivant's or step's energy was checked. r²SCAN's anharmonic X–H stretches were on average 2.6% from 12 measured ones, some of them on free surfaces. That failed our check, as it did no better between like cases than predicting no change. Against 10 measured levels of dangling bonds at Si and SiC under SiO₂, HSE06 was 0.58 eV off on average (28% of the gap). That failed our check, as it did no better between like cases than predicting no change. On Si its +1/0 levels were on average 0.31 eV too low (28%), and its 0/−1 levels 0.13 eV too high (12%). On SiC those of a C adatom over a second-layer C, which may not be the measured centre, were 2.01 eV too high (62%). Against 46 measured levels of main-group defects in bulk crystals, placed in the middle of such stacks' channels, HSE06 gave a value for 43, and was 0.13 eV off on average (7% of the gap). That missed our marks, but beat predicting no change between like cases. Against 24 measured levels of transition metals placed likewise, HSE06 was 0.18 eV off on average (13% of the gap). That passed our check. Against 9 measured levels in insulators, which are less surely assigned, HSE06 gave a value for 7, and was 0.54 eV off on average (8% of the insulator's calculated gap), mostly too low. That missed our marks, but beat predicting no change between like cases. Against 36 measured valence offsets at insulators, HSE06 was 0.73 eV off on average (36% of their size), mostly too low. That missed our marks, but beat predicting no change between like cases. HSE06's isotropic hyperfine couplings were a median of 22% from 9 measured ones. That missed our marks, but beat predicting no change between like cases. This stack's HSE06 barrier for holes from Ge into amorphous GeO₂, as a mean over its interfaces, is 0.64 eV (16%) under the median of 3 laboratories' measurements, which span 0.9 eV. A 4×4 k-mesh moved r²SCAN's formation energies of seven defects by up to 0.03 eV (about 1%) in a stack on Si that is 12 Å wide, and a Si vacancy's by 0.18 eV (about 5%) in one of 11 Å. The search for forms had one round unless the method says two, and it can miss a lower one, above all in a glass. After one round, a harder search put some charge over 0.1 eV lower in r²SCAN in 18 of 70 random defects, by 0.55 eV on average (19% of those formation energies) and up to 1.3. After two, a third round did so in 8 of 50 others, by 0.47 eV on average (23% of those formation energies) and up to 1.0. A state with fewer than two unpaired electrons had our DFT code's light search for lower electronic states, and its standard one lowered none of 180 such states. In 139 defects, VASP's r²SCAN levels on the same structures differed by 0.02 eV on average (0.8% of the first layer's HSE06 gap). In 73 cases drawn at random, a wider search from another seed found a passivated form over 0.1 eV lower in r²SCAN for 21, by up to 3.44 eV (74% of its binding energy). In 69 cases, VASP's r²SCAN binding energy on the same structures differed by 0.03 eV on average (0.5%).", "notes": ["Bare: In r²SCAN charge 0 lies 0.48 eV lower, by its relaxation alone, once the defect has moved to a site nearby, which isn't counted here.", "Bare: The defect may have further levels in its own layer's wider gap, since a charge whose orbital lies in the bands of Ge can't be kept on it here.", "With the passivant: No other charge was run, as no form had an orbital at the defect that could take one in that range. This cell can't show a shallow level.", "With the passivant: The defect may have further levels in its own layer's wider gap, since a charge whose orbital lies in the bands of Ge can't be kept on it here.", "Bare: In a separate study of the same states, a cell of twice the area moved HSE06's level +1/0 by +0.18 eV (27% of the gap). So the levels aren't converged to better than that."], "conventions": "Edges, levels and orbitals count from each functional's own valence edge of Ge, where that layer comes nearest to the bare defect. A built-in field makes that edge vary with depth, which moves any energy that changes the charge. A binding energy is what it takes to remove the passivant, and a reaction energy is negative where passivation gives energy off. A solid element has its r²SCAN structure, a dense k-mesh, and no spin unless it's Cr, Mn, Fe, Co or Ni. An energy at an edge or at mid-gap has the Fermi level there in Ge, and each defect in its lowest held charge. Atoms keep their numbers in the clean stack, added ones follow those, and z runs across the layers. Each near atom is at its periodic image nearest the defect, so a bond may cross the cell's edge. An IAO charge is an atom's charge in our DFT code's intrinsic atomic orbitals.", "band_edges_eV": {"HSE06": {"Ge": {"valence": 0.0, "conduction": 0.67}, "amorphous GeO₂": {"valence": -3.28, "conduction": 1.91}}, "HISS": {"Ge": {"valence": 0.0, "conduction": 0.93}, "amorphous GeO₂": {"valence": -3.77, "conduction": 2.52}}, "TASK": {"Ge": {"valence": 0.0, "conduction": 0.73}, "amorphous GeO₂": {"valence": -2.87, "conduction": 2.36}}, "r²SCAN": {"Ge": {"valence": 0.0, "conduction": 0.26}, "amorphous GeO₂": {"valence": -2.59, "conduction": 1.35}}, "G₀W₀ from HSE06, in the bulk crystal, on HSE06's scale, with no like correction to the defect's levels": {"known_error": "G₀W₀'s edges aren't shown to be better than the hybrids'.", "Ge": {"valence": -0.51, "conduction": 0.27}}}, "reaction_energy_at_mid-gap_eV": {"exchanging atoms with α-rhombohedral B and Ge": {"HSE06": -3.57, "HISS": -3.74, "r²SCAN": -3.39}}, "effect on the gap of Ge": {"bare, it has a deep level in the gap; with the passivant, it is neutral across the gap": ["HSE06", "HISS"], "bare, it is neutral across the gap; with the passivant, it is neutral across the gap": ["r²SCAN"]}, "lowest_held_charges_as_the_Fermi_level_rises_through_that_gap": {"bare": {"HSE06": ["+1", "0", "−1"], "HISS": ["+1", "0", "−1"], "TASK": ["0", "−1"], "r²SCAN": ["0"]}, "passivated": {"HSE06": ["0"], "HISS": ["0"], "r²SCAN": ["0"]}}, "charge_transition_levels_eV": {"bare": {"0/−1": {"HSE06": 0.61, "HISS": 0.89, "TASK": 0.47, "r²SCAN": 0.34}}, "passivated": "No deep level was found."}, "agreement_of_the_functionals": {"all_give_the_reaction_with_the_elements_one_sign": true, "all_give_one_effect_on_the_gap": false}, "bare_at_mid-gap_in_HSE06": [{"charge": "0", "net_spin_moment_mu_B": 1, "atoms": [{"atom": "Ge103", "bonds_angstrom": {"O177": 1.748, "O152": 1.766, "O142": 1.787}, "bond_angles_degrees": [100.3, 104.2, 108.4], "iao_charge": 1.24, "iao_charge_in_the_clean_stack": 1.39}], "largest_move_of_a_host_atom_angstrom": {"within 5 Å": 0.06, "beyond": 0.04}, "hirshfeld_spins": {"Ge103": 0.56, "O177": 0.12, "O152": 0.12, "O142": 0.12}, "hyperfine_couplings_MHz": [{"atom": "Ge103", "isotope": "Ge-73", "isotropic": -560.3, "principal_values": [-604.4, -538.3, -538.2]}, {"atom": "O177", "isotope": "O-17", "isotropic": -42.4, "principal_values": [-87.7, -20.4, -18.9]}, {"atom": "O152", "isotope": "O-17", "isotropic": -35.2, "principal_values": [-79.9, -13.6, -12.3]}, {"atom": "O142", "isotope": "O-17", "isotropic": -27.5, "principal_values": [-71.5, -6.0, -4.9]}], "localised_orbitals": [{"eV": -1.38, "spin": "up", "filling": 1.0, "share_on_the_near_atoms": 0.79, "largest_shares": {"Ge103": 0.41, "O177": 0.11, "O152": 0.11, "O142": 0.1}}, {"eV": 1.16, "spin": "down", "filling": 0.0, "share_on_the_near_atoms": 0.74, "largest_shares": {"Ge103": 0.4, "O177": 0.09, "O152": 0.09, "O142": 0.09}}], "included_correction_for_periodic_images_eV": 0.0}], "passivated_in_HSE06": [{"charge": "0", "net_spin_moment_mu_B": 0, "atoms": [{"atom": "B194", "bonds_angstrom": {"O177": 1.353, "O152": 1.368, "O142": 1.381}, "bond_angles_degrees": [115.9, 121.3, 122.8], "iao_charge": 0.7}], "new_bonds_angstrom": {"O142–B194": 1.38, "O152–B194": 1.37, "O177–B194": 1.35}, "largest_move_of_a_host_atom_angstrom": {"within 5 Å": 0.41, "beyond": 0.18}, "included_correction_for_periodic_images_eV": 0.0, "near_atoms_angstrom": {"B194": [0.0, 0.0, 0.0], "O177": [0.96, -0.52, 0.8], "O152": [0.29, 0.79, -1.08], "O142": [-1.34, -0.28, 0.2], "Ge108": [-2.73, 0.77, 0.03], "Ge114": [1.54, 1.72, -1.81], "Ge130": [1.87, -1.14, 2.14], "O191": [-0.74, -2.98, 1.37], "O157": [-2.43, 2.19, -0.91], "O166": [0.93, -3.14, -1.01], "O189": [2.99, 1.63, -0.85], "O159": [-3.04, 1.33, 1.65], "O143": [1.11, -0.76, 3.67], "O169": [3.46, -0.49, 1.86], "Ge110": [-0.28, -3.96, -0.02], "Ge113": [-2.39, -2.64, 1.9], "O138": [1.06, 3.38, -1.98]}}], "run_times": ["r²SCAN relaxation in our DFT code, 9 runs (192 to 193 atoms): 119 to 843 s each on 16 vCPUs (AMD EPYC, Intel Xeon).", "search of the defect's forms with the learned potential PET-MAD, 2 runs (192 atoms): 122 to 373 s each on 16 vCPUs (AMD EPYC, Intel Xeon).", "r²SCAN single point with a search for lower states in our DFT code, 4 runs (192 to 193 atoms): 159 to 1,080 s each on 16 vCPUs (AMD EPYC, Intel Xeon).", "r²SCAN rough single points on the proposed forms in our DFT code, 3 runs (192 atoms): 146 to 259 s each on 16 vCPUs (Intel Xeon, Intel Xeon 6975P-C).", "HSE06 relaxation in our DFT code (193 atoms): 317 s on 32 vCPUs (AMD EPYC).", "HSE06 single point with a search for lower states in our DFT code, 4 runs (192 to 193 atoms): 40 to 102 s each on one H200.", "HSE06 relaxation in our DFT code, 3 runs (192 atoms): 18 to 28 s each on one H200.", "HISS single point with a search for lower states in our DFT code, 4 runs (192 to 193 atoms): 60 to 116 s each on one H200.", "TASK single point with a search for lower states in our DFT code, 4 runs (192 to 193 atoms): 150 to 849 s each on 16 vCPUs (AMD EPYC).", "r²SCAN relaxation in our DFT code, 2 runs (192 atoms): 15 to 21 s each on one H100.", "r²SCAN single point with a search for lower states in our DFT code (192 atoms): 13 s on one H100.", "HSE06 relaxation in our DFT code (192 atoms): 18 s on one H100.", "HSE06 single point with a search for lower states in our DFT code (192 atoms): 45 s on one H100.", "HISS single point with a search for lower states in our DFT code (192 atoms): 63 s on one H100."]}